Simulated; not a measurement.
{"film": "amorphous In–Ga–Zn oxide (In:Ga:Zn = 1:3:2)", "defect": "one H in an oxygen vacancy", "method": "Plane-wave PAW DFT in VASP 6.6.1, with the potentials In_d, Ga_d_GW, Zn, O and H, at 450 eV, in a periodic amorphous cell of about 72 metal atoms, made self-consistent at the one k-point (¼, ¼, ¼). Each run begins with a rough one in PBEsol, which in a charged cell gives a BRMIX warning, as it starts from neutral atoms. Every run is a single point at a structure that r²SCAN relaxed in our DFT code, in a cell that a learned potential had quenched. A defect's structure is a minimum from a search about one site. It needn't be the lowest there, nor its charge the stable one. The cell has one defect for about 100 O, and a uniform background cancels any charge. Its O are matched to the perfect film's by the least movement, which also names any vacant site, and a distance from the defect is from the nearest of that site and its H. r²SCAN and LAK are meta-GGAs, and HSE06 is a screened hybrid. A shift is a core electron's binding energy, as XPS sees it, less its element's mean in the perfect cell. An initial-state shift has no hole, and is that of the depth of r²SCAN's 1s level, for the metals too. A shift with the hole comes from the cost in total energy of taking an electron from one atom's O 1s, In 3d, Ga 2p or Zn 2p shell and out of the cell, while the valence electrons relax, without spin, and the atoms and the other core electrons are held. That cost less the 1s level's depth is set against its mean over eight O, or two atoms of that metal, drawn at random from the perfect cell, and the difference is added to the initial-state shift. A defect's cell is aligned with the perfect one on the levels of the half of the atoms that lie furthest from the defect. The atoms described are any hydroxyl's O, the nearest metal to any H on metal and, where electrons are trapped, the nearby metal or pair of metals whose spheres gain most s electrons in r²SCAN. Beside an H, those must also match the metals that hold the electrons in our DFT code. If that leaves no O or no metal, the most changed one is added, which is that within 4 Å whose 1s level the defect moves most, up or down. In, Ga and Zn count as bonded to O within 2.65, 2.35 and 2.5 Å, and to H within 2.45, 2.2 and 2.25, and H to O within 1.3.", "film's_making": "The film is modelled by 8 cubic, periodic and stoichiometric cells of 168 atoms, with no surface and no hydrogen of their own. A learned potential cooled each from a melt, at 10 K/ps from 1,900 to 700 K, at no pressure. r²SCAN relaxed the cells to zero pressure, though a cube keeps a shear stress of about 1 GPa, and aged them: it put a vacancy (neutral, and +2) or a proton at each O, or a hydride beside each metal atom, relaxed, undid that and relaxed again, and kept any form that was over 0.04 eV lower with no O–O or metal–metal bond. A wider search can still find lower ones. A sputtered or ALD film isn't made so, and its structure may differ.", "known_errors": "An initial-state shift can have the wrong sign beside a defect: in our first 450 or so defects, r²SCAN's hole added 0.4 to 1.0 eV at a hydroxyl, and took 0.3 to 1.0 eV from a metal with trapped electrons, 0.2 ± 0.1 from a hydride's metal and 0.1 ± 0.2 from an O beside a vacancy. Beside a charged defect that was alone, with no free carriers, the shifts would be roughly 0.2 eV higher for each positive charge and lower for each negative one, which can be 100% of them, and that isn't added. The few drawn atoms leave the zero of the shifts with a hole unsure by about 0.04 eV, or 8% of a shift of 0.5 eV. In five defects' cells, a cutoff of 600 eV or four k-points moved r²SCAN's shifts by at most 0.01 eV, or 2% of their mean size. Between gases, such shifts were within about 5% of those of PySCF with all electrons, though each metal had only two or three gases. No larger cell was tried, and no second code has repeated a film.", "lab_check": "Against hydroxyls' measured O 1s shifts in eight crystalline hydroxides and oxyhydroxides, r²SCAN's were 14% (0.16 eV) off on average, mostly too small, which passes our bar of 25%. LAK's and HSE06's were 12% off. In amorphous InGaZnO₄, ZnGa₂O₄ and ZnAl₂O₄, seven separations of O 1s from a metal's line, less the same in that metal's own oxide, were 92% (0.23 eV) off in r²SCAN, which misses that bar, though the sources themselves scatter by 0.1 to 0.3 eV. The shifts of metal–metal bonds in GaSe and InSe had the right sign and were 33% too small, but are too few for a test. No shift at a vacancy or a hydride was checked.", "series": "XPS shifts: single H atoms in oxygen vacancies in amorphous In–Ga–Zn oxide (In:Ga:Zn = 1:3:2)", "cell": {"name": "cell 8, site 142", "atoms_with_no_defect": "In12 Ga36 Zn24 O96", "side_Å": 12.84, "film's_density_g/cm³": 5.48}, "charge": "+1", "hydrogen_is": "H on metal", "metals_about_the_vacant_site_in_the_perfect_film": "Ga3", "atoms_within_4_Å_of_the_defect_or_described_below,_by_their_numbers_in_this_cell,_xyz_in_Å": "the vacant site: 0.28 -0.01 0.06; H 167: 0.00 0.00 0.00; Ga 42: -0.77 0.92 1.17; Ga 16: -0.30 -1.25 -1.16; O 139: 0.58 -0.61 -2.64; O 123: -2.10 -1.11 -1.50; O 96: -2.59 0.66 0.93; O 119: -1.07 -1.55 2.11; O 91: -0.66 2.69 0.65; O 90: -0.06 0.93 2.84; O 140: 0.15 -2.90 -0.57; O 143: 2.86 -1.49 0.61; O 76: 2.80 1.13 1.45; Ga 14: -3.07 0.36 -0.81; Ga 24: -1.01 2.79 -1.19; O 84: 0.55 2.50 -2.03; Ga 41: 3.71 0.02 0.10; Ga 12: 0.06 -0.89 3.38; O 93: 3.26 1.37 -1.09; Zn 58: -0.65 -3.25 1.27; O 103: -2.52 1.87 -1.69; In 10: 2.09 1.19 -2.84; O 74: 1.87 -1.07 3.41", "atoms": [{"line": "O 1s of atom 143", "is": "the most changed O within 4 Å", "neighbours_(and_how_many_O_each_metal_has)": "Ga at 1.81 Å (5 O), Zn at 1.87 Å (5 O), Zn at 2.01 Å (4 O)", "from_the_defect_Å": 3.03, "in_the_perfect_film": "Ga at 1.80 Å (4 O), Zn at 1.87 Å (4 O), Zn at 1.99 Å (3 O)", "moved_from_there_Å": 0.28, "initial-state_shift_in_r²SCAN_eV": -0.81, "of_which_the_change_from_the_perfect_film_eV": -0.66, "shift_with_the_hole_eV": {"r²SCAN": -0.88, "LAK": -0.87, "HSE06": -0.9}}, {"line": "Ga 2p of atom 42", "is": "the nearest metal to an H on metal", "neighbours": "O at 1.82, 1.85 and 1.85 Å; H at 1.67 Å; nearest metal Ga at 2.98 Å", "from_the_defect_Å": 1.67, "in_the_perfect_film": "O at 1.82, 1.84, 1.85 and 1.86 Å; nearest metal Ga at 3.00 Å", "moved_from_there_Å": 0.17, "initial-state_shift_in_r²SCAN_eV": 0.79, "of_which_the_change_from_the_perfect_film_eV": 0.24, "shift_with_the_hole_eV": {"r²SCAN": 0.62, "LAK": 0.63, "HSE06": 0.67}}], "other_atoms_within_4_Å": {"columns": "the atom (and its neighbours), its distance from the defect in Å, its initial-state shift in r²SCAN, and the change in that from the perfect film, in eV", "rows": ["Ga 16 (3 O and 1 H, was 4 O) 1.74 0.73 0.47", "O 139 (InGaZn2) 2.77 0.64 0.15", "O 123 (InGa2) 2.81 0.39 0.06", "O 96 (Ga3) 2.83 0.42 -0.16", "O 119 (GaZn2) 2.83 -0.16 0.10", "O 91 (InGa2) 2.85 0.10 -0.35", "O 90 (Ga3) 2.95 0.64 -0.09", "O 140 (Ga2Zn) 2.96 0.28 0.12", "O 76 (Ga3) 3.10 -0.47 -0.58", "Ga 14 (4 O) 3.20 -0.05 -0.03", "Ga 24 (4 O) 3.20 0.04 -0.21", "O 84 (InGa2) 3.26 -0.07 -0.11", "Ga 41 (5 O, was 4 O) 3.44 -0.61 -0.59", "Ga 12 (4 O) 3.44 -0.09 -0.14", "O 93 (InGa2) 3.48 -0.20 -0.25", "Zn 58 (4 O) 3.55 -0.43 -0.01", "O 103 (Ga2Zn) 3.56 0.08 -0.06", "In 10 (6 O) 3.63 0.43 -0.03", "O 74 (Ga2Zn) 3.85 0.07 -0.45"]}, "initial-state_shifts_in_r²SCAN_of_the_cell's_95_O": {"mean_change_from_the_perfect_film_of_the_13_within_4_Å_eV": -0.18, "greatest_eV": {"here": 1.0, "at_the_same_sites_in_the_perfect_film": 0.98}, "number_over_+0.8_eV": {"here": 1, "at_the_same_sites_in_the_perfect_film": 1}}, "rough_addition_to_the_shifts_beside_the_defect_if_it_were_alone,_with_no_background_or_free_carriers,_as_a_point_charge_in_the_film's_calculated_static_permittivity_eV": 0.23, "mean_seconds_for_one_hole_on_16_vCPUs,_with_the_last_two_starting_from_r²SCAN's_orbitals": {"the start in PBEsol": 336, "r²SCAN": 536, "LAK": 492, "HSE06": 3246}, "run_times": ["r²SCAN ground state, with core levels and field gradients, in VASP, 2 runs (168 atoms): 898 to 939 s each on 16 vCPUs (Intel Xeon).", "single points with a core hole in r²SCAN, then LAK, then HSE06, in VASP, 2 runs (168 atoms): 3,947 to 5,277 s each on 16 vCPUs (AMD EPYC, Intel Xeon).", "LAK ground state, with core levels and field gradients, in VASP (168 atoms): 592 s on 16 vCPUs (Intel Xeon).", "HSE06 ground state, with core levels and field gradients, in VASP (168 atoms): 2,624 s on 16 vCPUs (AMD EPYC)."]}